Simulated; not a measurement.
{"formula": "Ag3NiF6", "space_group": "P2_1/c", "property": "infrared spectrum", "method": {"name": "r²SCAN+U (U = 2.4 eV on Ni), from the harmonic vibrations at Γ and the Born charges, with those charges from Berry phases, and with the electronic permittivity in HSE06", "program": "dft", "known_error": "In our tests of r²SCAN on 200 measured infrared and Raman lines of 41 crystals, half of the frequencies were within 1.6% and nine in ten within 7%, soft ones worst, but no intensity was compared with a measurement; none of those tests was on a magnet."}, "notes": ["By symmetry, the optical modes are 12Ag + 12Bg, seen in Raman spectra alone; and 17Au + 16Bu, seen in infrared spectra alone.", "Only a few kinds of bond are examined in naming a mode's motion, so it may also stretch others.", "The lines are at their harmonic, transverse frequencies. Stability away from Γ wasn't calculated. Intensities are areas, averaged over directions and for a mole of the formula as it's written. A relative one has the largest as 100, and is null where symmetry forbids the line. Brackets give the direction of the field that is absorbed. Only the main shares of the kinetic energy are given.", "The remaining notes are on the crystal's structure and ground state.", "r²SCAN+U can choose the wrong magnetic order, or give one to a crystal that really has none."], "caution": "Some of these results are doubtful; see the notes after them.", "values": {"infrared_active_lines": 33, "strongest_line_cm-1": null}, "structure": {"cell": {"a": 5.459, "b": 5.648, "c": 10.023, "beta": 120.05}, "sites": [["Ag", "2a", 0, 0, 0], ["Ag", "4e", 0.2683, 0.0537, 0.7561], ["Ni", "2d", 0.5, 0, 0.5], ["F", "4e", 0.1876, 0.0335, 0.287], ["F", "4e", 0.2623, 0.6966, 0.0581], ["F", "4e", 0.3697, 0.2089, 0.0604]], "relaxed_in": "r²SCAN+U (U = 2.4 eV on Ni)", "starting_structure": "a calculated one from the Alexandria database"}, "ground_state": {"method": "r²SCAN+U", "program": "dft", "energy_above_hull_meV_per_atom": 12, "magnetic_order": "ferrimagnetic"}, "notes_on_the_results": {"notes": ["In our tests HSE06's electronic permittivity was 5% below the measured one in MnO, and 7 to 25% below PBEsol+U's in four oxides. In r²SCAN+U the gap is only 0.29 eV, under the 0.3 eV that we ask of an infrared spectrum. So the spectrum's numbers are only as calculated, and none but the number of lines counts as a value.", "The second strongest line, at 415 cm⁻¹, is 96% as strong as the strongest, so a small error could make them change places.", "The Born charges, as means over directions and each element's atoms, are 1.59 for Ag, 2.27 for Ni and −1.17 for F. A line's dipole needn't follow from the mean Born charges, since their principal values run from 1.17 to 2.77 for Ag, from 1.86 to 2.75 for Ni and from −1.98 to −0.49 for F.", "The remaining notes are on the crystal's structure and ground state.", "The crystal has moments on Ag, which has no U, and in our tests on such compounds so narrow a gap in r²SCAN+U was typically a seventh of HSE06's."]}, "run_times": {"this_property": ["r²SCAN+U finite-difference Γ-point phonons with their ground state (20 atoms, 150 k-points, spin-polarised): 29 min on 16 vCPUs (Intel Xeon).", "r²SCAN+U single point with Berry-phase polarisation, 26 runs (20 atoms, 245 k-points, spin-polarised): 1.8 to 11 min each on 4 vCPUs, summing to 2.5 h.", "r²SCAN+U single point with Berry-phase polarisation, 3 runs (20 atoms, 245 k-points, spin-polarised): 51 s to 1.8 min each on 16 vCPUs, summing to 3.5 min.", "r²SCAN+U single point with Berry-phase polarisation, 2 runs (20 atoms, 245 k-points, spin-polarised): 6 to 7 s each on one H100 GPU.", "HSE06 single point (20 atoms, 36 k-points, spin-polarised): 5.4 min on 16 vCPUs (Intel Xeon).", "HSE06 DFPT permittivity and Born charges with their ground state (20 atoms, 36 k-points, further k-points of its own for the field's response, spin-polarised): 20 min on 32 vCPUs (Intel Xeon).", "Together these used 30 vCPU-hours and 12 s of an H100."]}}